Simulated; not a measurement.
{"formula": "SrLaScO4", "space_group": "Cmc2_1", "property": "large polarons", "method": {"name": "r²SCAN, by Fröhlich's model and Feynman's solution of it, from the band masses, the Born charges and the vibrations at Γ", "program": "dft", "known_error": "In our tests on six simple semiconductors and halides, the electrons' coupling lay within 20% of the value that follows from measurements in five (listed by Devreese, arXiv:cond-mat/0004497) and was half of it in CuCl (whose measured phonon we took from memory), and holes, edges of d or f bands and compounds of Pb, Bi or Po weren't tested."}, "notes": ["Masses are in electron masses, at the polar phonons' energy from each band edge, and α is the Fröhlich coupling. The model leaves out short-range forces, which can trap a carrier whatever its α.", "Here k is in the reciprocal vectors of the cell that is given.", "The remaining notes are on the crystal's structure and ground state.", "The gap in r²SCAN is typically 20 to 30% too narrow, by our tests."], "caution": "Some of these results are doubtful; see the notes after them.", "values": {"electron_frohlich_coupling": null, "electron_polaron_binding_meV": null, "electron_polaron_mass_m_e": null, "hole_frohlich_coupling": null, "hole_polaron_binding_meV": null, "hole_polaron_mass_m_e": null, "mean_longitudinal_polar_phonon_meV": null}, "structure": {"cell": {"a": 5.686, "b": 12.434, "c": 5.841}, "sites": [["Sr", "4a", 0, 0.1052, 0], ["La", "4a", 0, 0.3916, 0.0285], ["Sc", "4a", 0, 0.2463, 0.5162], ["O", "4a", 0, 0.0832, 0.5735], ["O", "4a", 0, 0.4274, 0.4333], ["O", "8b", 0.2462, 0.2704, 0.7685]], "relaxed_in": "r²SCAN", "starting_structure": "a calculated one from the Materials Project"}, "ground_state": {"method": "r²SCAN", "program": "dft", "energy_above_hull_meV_per_atom": 33, "magnetic_order": "none"}, "notes_on_the_results": {"notes": ["A vibration at Γ is imaginary, at 117i cm⁻¹, so the crystal would distort. That vibration's kinetic energy is 74% O and 23% La.", "ε∞ is 4.21. What follows is for the undistorted crystal, and leaves out any vibration that stays imaginary with the long wave's own field. By the others, 1/ε∞ − 1/ε₀, as a mean over directions, is 0.200. The longitudinal polar modes that screen most lie between 28 and 84 meV. Of all this, only ε∞ counts as a value.", "Electrons, at the zone-boundary point k = (0, 1, 0): the conductivity mass is 0.92, and α uses ⟨√m⟩² = 1.0. Summed over the polar modes, α is 3.08, and with a mean phonon of 62 meV the length √(ħ/2mω) is 7.7 Å. The polaron is bound by 200 meV, and its mass is 2.0. With the band's anisotropy, the coupling is taken to add to the polaron's mass as α = 3.48 would in a round band. By direction and band, the masses run from about 0.58 to 3.4 or more, so one mass stands for them only roughly. None of these numbers for the electrons counts as a value, since the crystal would distort.", "Holes, at the zone-boundary point k = (0, 1, 0): the conductivity mass is 1.2, and α uses ⟨√m⟩² = 1.6. Summed over the polar modes, α is 3.72, and with a mean phonon of 63 meV the length √(ħ/2mω) is 6.2 Å. The polaron is bound by 248 meV, and its mass is 6.1. With the band's anisotropy, the coupling is taken to add to the polaron's mass as α = 5.42 would in a round band. By direction and band, the masses run from about 0.53 to 8.3 or more, so one mass stands for them only roughly. At 0.51 Å⁻¹ from this edge the band is still within 0.04 eV of it, where even the heaviest fitted mass would put it 0.12 eV away. So the band is flatter along that way than the model takes it to be, or has another valley there, and these carriers' values are rough. None of these numbers for the holes counts as a value, since the crystal would distort."]}, "run_times": {"this_property": ["r²SCAN DFPT Γ-point phonons, permittivity and Born charges with their ground state (14 atoms, 48 k-points, further k-points of its own for the field's response): 39 s on 16 vCPUs (Intel Xeon).", "r²SCAN single point with band energies (14 atoms, 48 k-points, bands at 56 k-points): 25 s on 4 vCPUs (Intel Xeon).", "Together these used 12 vCPU-minutes."]}}